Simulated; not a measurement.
{"formula": "BaZr(PO4)2", "space_group": "C2/m", "property": "Seebeck coefficient against doping and temperature", "of": {"carriers": "electrons"}, "method": {"name": "Boltzmann equation at a constant relaxation time, on r²SCAN's bands with spin–orbit coupling", "program": "The DFT code and BoltzTraP2 26.3.1"}, "notes": ["BoltzTraP2 interpolated the bands from 259 k-points that symmetry leaves distinct, and misses further points near the edges by about 1 meV.", "Each mass is that of one parabolic band with as many electrons and the same conductivity or Seebeck coefficient.", "While one sign of carrier conducts, the coefficient depends on how the relaxation time changes with energy, and not on its length. The second set of values has scattering in proportion to the density of states, which in doped crystals missed measurements by more, nearly always falling short, and sometimes had the wrong sign.", "The highest power factor is sought among the dopings of 10¹⁷ to 10²¹ per cm³ that give the coefficient the carriers' own sign, and leave the Fermi level within 0.5 eV of the gap.", "Doping only moves the Fermi level in the static crystal's bands, which is crude at 10²¹ per cm³. Phonon drag and polarons are left out, and whether the crystal can be so doped or so heated isn't calculated.", "The remaining notes are on the crystal's structure and ground state.", "The gap in r²SCAN is typically 20 to 30% too narrow, by our tests."], "caution": "Some of these results are doubtful; see the notes after them.", "values": {"net_doping_per_cm3": [1e+18, 1e+19, 1e+20, 1e+21], "seebeck_coefficient_microvolt_per_K": {"300 K": [-696, -498, -302, -115], "600 K": [-751, -552, -354, -153], "900 K": [-773, -574, -376, -173]}, "seebeck_coefficient_with_scattering_by_density_of_states_microvolt_per_K": {"300 K": [-633, -436, -251, -119], "600 K": [-744, -546, -349, -162], "900 K": [-773, -574, -376, -176]}, "seebeck_coefficient_by_axis_microvolt_per_K": {"best conducting": {"300 K": [-706, -508, -312, -122], "600 K": [-757, -559, -360, -158], "900 K": [-776, -578, -379, -175]}, "second": {"300 K": [-646, -448, -251, -51], "600 K": [-693, -495, -296, -91], "900 K": [-724, -526, -327, -127]}, "third": {"300 K": [-611, -413, -218, -35], "600 K": [-686, -488, -291, -109], "900 K": [-790, -592, -397, -238]}}, "conductivity_over_relaxation_time_1e18_per_ohm_m_s": {"300 K": [0.012, 0.12, 1.2, 11], "600 K": [0.01, 0.1, 1.0, 9.3], "900 K": [0.0087, 0.087, 0.86, 8.0]}, "conductivity_over_relaxation_time_by_axis_1e18_per_ohm_m_s": {"best conducting": {"300 K": [0.03, 0.3, 3.0, 29], "600 K": [0.027, 0.27, 2.7, 26], "900 K": [0.024, 0.24, 2.4, 23]}, "second": {"300 K": [0.0047, 0.047, 0.45, 2.7], "600 K": [0.0026, 0.026, 0.25, 1.7], "900 K": [0.0017, 0.017, 0.17, 1.3]}, "third": {"300 K": [0.00082, 0.0081, 0.073, 0.33], "600 K": [0.00037, 0.0037, 0.035, 0.23], "900 K": [0.00028, 0.0028, 0.027, 0.23]}}, "fermi_level_above_the_conduction_band_bottom_eV": {"300 K": [-0.14, -0.08, -0.02, 0.06], "600 K": [-0.34, -0.22, -0.1, 0.04], "900 K": [-0.55, -0.37, -0.19, 0.01]}, "conductivity_mass_in_electron_masses": {"300 K": [2.4, 2.4, 2.4, 2.7], "600 K": [2.8, 2.8, 2.8, 3.0], "900 K": [3.2, 3.2, 3.3, 3.5]}, "seebeck_mass_in_electron_masses": {"300 K": [4.8, 4.8, 4.8, 4.3], "600 K": [3.7, 3.7, 3.6, 3.1], "900 K": [2.9, 2.9, 2.9, 2.5]}, "highest_power_factor_over_relaxation_time_1e10_W_per_m_K2_s": {"300 K": 16, "600 K": 23, "900 K": 24}, "doping_at_that_power_factor_per_cm3": {"300 K": 5e+20, "600 K": 7e+20, "900 K": 8e+20}, "seebeck_coefficient_at_that_power_factor_microvolt_per_K": {"300 K": -170, "600 K": -187, "900 K": -194}, "gap_of_these_bands_eV": 4.97}, "structure": {"cell": {"a": 8.564, "b": 5.334, "c": 7.911, "beta": 93.41}, "sites": [["Ba", "2a", 0, 0, 0], ["Zr", "2c", 0, 0, 0.5], ["P", "4i", 0.3638, 0, 0.7209], ["O", "4i", 0.2287, 0, 0.5846], ["O", "4i", 0.3125, 0, 0.9003], ["O", "8j", 0.0351, 0.2645, 0.3093]], "relaxed_in": "r²SCAN", "starting_structure": "a calculated one from the Materials Project"}, "ground_state": {"method": "r²SCAN", "program": "dft", "energy_above_hull_meV_per_atom": 0, "magnetic_order": "none"}, "notes_on_the_results": {"notes": ["The bands have a gap of 4.97 eV, against a gap of 4.97 eV without spin–orbit coupling.", "Within 0.3 eV of their bottom, the conduction bands have minima at Γ (one valley) and at the zone-boundary point k = (1, 0, 0) (one valley, 0.02 eV higher). Here k is in the reciprocal axes of the conventional cell. Valleys with a barrier of under 15 meV between them count as one.", "The values without an axis are for grains of all orientations side by side. In so low a symmetry the axes are the conductivity's principal ones, which are found anew at each doping and temperature. It can conduct under 5% as well along the third as it does at best, so the coefficient there is of little use."], "on_the_method": {"known_error": "In our only tests with gaps over 1 eV in r²SCAN, on three oxides and TiCoSb, whose gaps reach 2.2 eV, it fell short of all 14 measured coefficients, typically by a third."}}, "run_times": {"this_property": ["r²SCAN+SOC single point with band energies, 2 runs (12 atoms, 48 k-points): 19 s (bands at 72 k-points) and 36 s (bands at 219 k-points) on 16 vCPUs (AMD EPYC).", "BoltzTraP2, band interpolation and Boltzmann transport (12 atoms, 9 bands, 259 irreducible k-points): 4 s on 4 vCPUs (AMD EPYC).", "BoltzTraP2, band interpolation and search for valleys (12 atoms, 9 bands, 259 irreducible k-points): 2 s on 4 vCPUs (AMD EPYC).", "Together these used 15 vCPU-minutes."]}}